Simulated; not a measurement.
{"formula": "Na3BP2", "space_group": "P2_1/c", "property": "point defect", "of": {"defect": "C on P's site", "site": ["P", "4e", 0.4475, 0.0605, 0.732]}, "method": {"name": "HSE06 supercell at one k-point, with the atoms held where r²SCAN left them after a search in PBEsol, and corrected for its size", "program": "VASP 6.6.1, with our DFT code for the band gap and the permittivities, and pydefect 0.10.1 for the correction", "known_error": "Only two deep acceptors' levels were checked, which were 0.06 and 0.13 eV deeper than measured; it binds localised holes less deeply than our study in r²SCAN, by up to 2 eV in the widest gaps."}, "notes": ["Only the nearest neighbours are listed, so longer bonds may be left out.", "The remaining notes are on the crystal's structure and ground state.", "The gap in r²SCAN is typically 20 to 30% too narrow, by our tests."], "caution": "Some of these results are doubtful; see the notes after them.", "values": {"host_band_gap_eV": 2.61, "stable_charges": [0, -1], "further_charges_may_be_stable": true, "transition_levels": [{"charges": "0/-1", "above_valence_band_eV": 0.75, "below_conduction_band_eV": 1.85}]}, "structure": {"cell": {"a": 6.97, "b": 9.227, "c": 9.112, "beta": 110.91}, "sites": [["Na", "4e", 0.2226, 0.0258, 0.3898], ["Na", "4e", 0.2417, 0.0676, 0.9761], ["Na", "4e", 0.2628, 0.7144, 0.1823], ["B", "4e", 0.226, 0.1715, 0.6821], ["P", "4e", 0.002, 0.7241, 0.3644], ["P", "4e", 0.4475, 0.0605, 0.732]], "relaxed_in": "r²SCAN", "starting_structure": "a measured one from the Crystallography Open Database"}, "ground_state": {"method": "r²SCAN", "program": "our DFT code", "energy_above_hull_meV_per_atom": 6, "magnetic_order": "none"}, "notes_on_the_results": {"notes": ["Charges from +1 to −1 were calculated, in a supercell of 72 atoms whose images lie 11.6 Å apart. There, at one mean-value k-point, away from Γ, VASP relaxed ten defect structures with PBEsol, and then, with r²SCAN, the best at each charge that the defect held. A relaxation stops, often at its first step in the second functional, once it is predicted to gain under 4 meV more in the first or 8 meV in the second, and that gain is counted. One that runs out of steps may have up to 50 meV left. The size correction (after Kumagai and Oba) uses a static permittivity of 7.0 to 12.3 by axis. Of two sites it is on the one that is lowest at a charge of −1, by 0.08 eV in PBEsol. Its other charges were started only there, and on another site its levels may differ.", "VASP then ran HSE06 on three of the defect's structures and on the perfect cell, with the atoms held. Those are the states that were stable in r²SCAN or might become so, and the hybrid hasn't tested any other charge. The valence-band top is the perfect cell's highest level, moved by r²SCAN's step from its k-point to the true top, and the gap of 2.6 eV is HSE06's by our DFT code.", "As the Fermi level rises through the gap, the defect's charge goes from 0 to −1. (0/−1) lies 0.75 eV above the valence-band top and 1.85 eV below the conduction-band bottom. No positive state was found to be stable in the gap (but no starting structure put a second hole into the first one's distortion).", "Counting from the valence-band top, the study from r²SCAN's energies, in the same gap, has (0/−1) at 1.14 eV. That study's energy at a charge of 0 isn't plain r²SCAN's, whose self-interaction tends to spread a carrier. The trapped hole's energy is taken from its orbital, as calculated in the same structure without that carrier.", "At a charge of −1, it has 1 B at 1.39 Å, where P had 1 B at 1.77 Å. At a charge of 0, with one unpaired electron and 83% of the atoms' spin on one C and one P, it has 1 B at 1.41 Å, where P had 1 B at 1.77 Å.", "With self-interaction taken out, the study in r²SCAN traps a hole 1.14 eV from the valence-band top, at a charge of 0. Methods can differ by half an eV or more on such a carrier, even on one structure.", "HSE06 often makes so wide a gap too narrow, by a few tenths of an eV or, in the widest, by over 2 eV, so levels may lie further from one edge or both than is given, and one just inside the true gap may be missed.", "The remaining notes are on the crystal's structure and ground state.", "An estimate puts this formula's other structure higher. It rests on a stored DFT result in our DFT code's r²SCAN+rVV10, shifted by a fit to the scale of our DFT code's r²SCAN. Only the shift depends on a structure that a learned potential relaxed."]}, "run_times": {"this_property": ["Our DFT code, r²SCAN single point (24 atoms, 20 k-points): 23 s on 4 vCPUs (AMD EPYC 7R43).", "Our DFT code, HSE06 single point with band energies (24 atoms, 20 k-points, bands at 4 k-points): 3.0 min on 32 vCPUs (Intel Xeon).", "Our DFT code, r²SCAN single point with band energies (24 atoms, 40 k-points, bands at 4 k-points): 9 s on 16 vCPUs (AMD EPYC).", "Our DFT code, r²SCAN DFPT Γ-point phonons, permittivity and Born charges with their ground state (24 atoms, 24 k-points, further k-points of its own for the field's response): 60 s on 16 vCPUs (AMD EPYC).", "pydefect, finite-size charge corrections, 15 runs: 2 to 3 s each on 4 vCPUs (AMD EPYC), summing to 35 s.", "Its runs, timed or not, include those on the perfect crystal, and the semilocal search for the defect's structures."]}}